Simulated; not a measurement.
{"formula": "Pb4FeSb6S14", "space_group": "P2_1/c", "property": "relaxed structure and ground state", "method": {"name": "r²SCAN", "program": "dft", "spin_orbit_shift_from": {"band gap": "r²SCAN+SOC", "formation energy": "r²SCAN+SOC"}, "in_general": "The crystal is relaxed with density functional theory in a plane-wave PAW code, using r²SCAN, a meta-GGA functional, with spin. DFT starts from a learned potential's guess (PET-MAD or PET-OMat) where that lies near the starting structure, and from the starting structure too where the guess goes far. A few collinear magnetic orders are tried wherever a moment survives, and the relaxation keeps the starting symmetry unless such an order lowers it. All this is at 0 K, for perfectly ordered crystals, without zero-point energy, spin–orbit coupling, a Hubbard U or long-range dispersion forces."}, "structure": {"cell": {"a": 4.095, "b": 19.409, "c": 15.75, "beta": 92.14}, "sites": [["Pb", "4e", 0.0403, 0.1387, 0.1792], ["Pb", "4e", 0.0717, 0.2438, 0.4207], ["Fe", "2a", 0, 0, 0], ["Sb", "4e", 0.3544, 0.6611, 0.8751], ["Sb", "4e", 0.3591, 0.5548, 0.1052], ["Sb", "4e", 0.3918, 0.0579, 0.8172], ["S", "4e", 0.0133, 0.6017, 0.5831], ["S", "4e", 0.0303, 0.0083, 0.2844], ["S", "4e", 0.0572, 0.1062, 0.4985], ["S", "4e", 0.1039, 0.2027, 0.7172], ["S", "4e", 0.4107, 0.7304, 0.4538], ["S", "4e", 0.4382, 0.6617, 0.1869], ["S", "4e", 0.4726, 0.5449, 0.4064]], "relaxed_in": "r²SCAN", "starting_structure": "a measured one from the Crystallography Open Database", "before_relaxation": {"space_group": "P2_1/c", "cell": {"a": 4.024, "b": 19.074, "c": 15.737, "beta": 91.89}, "sites": [["Pb", "4e", 0.0362, 0.1406, 0.1823], ["Pb", "4e", 0.0585, 0.2398, 0.4253], ["Fe", "2a", 0, 0, 0], ["Sb", "4e", 0.3814, 0.6591, 0.87], ["Sb", "4e", 0.3819, 0.5488, 0.1042], ["Sb", "4e", 0.4109, 0.0633, 0.8198], ["S", "4e", 0.0126, 0.6063, 0.5812], ["S", "4e", 0.031, 0.0038, 0.2859], ["S", "4e", 0.0452, 0.1021, 0.503], ["S", "4e", 0.077, 0.2036, 0.7243], ["S", "4e", 0.4301, 0.7309, 0.4479], ["S", "4e", 0.4492, 0.6591, 0.1826], ["S", "4e", 0.4767, 0.5437, 0.4042]]}}, "values": {"volume_Å3_per_atom": 25.02, "density_g_per_cm3": 5.48, "formation_energy_eV_per_atom": -0.442, "cohesive_energy_eV_per_atom": 3.34, "band_gap_eV": 0.63, "least_direct_gap_eV": 0.9, "formation_energy_with_spin_orbit_eV_per_atom": -0.394, "band_gap_with_spin_orbit_eV": 0.59, "magnetic_order": "antiferromagnetic", "net_spin_moment_μB_per_formula_unit": 0.0, "largest_atomic_spin_moment_μB": 3.37}, "measured": ["Measured at an unlisted temperature: a = 4.024 Å, b = 19.074 Å, c = 15.737 Å and β = 91.89° (Léone et al., Solid State Sciences, 2003; COD 9012800). The relaxed volume is 3.6% larger. In the measured cell, the relaxed fractional coordinates put every atom within 0.16 Å of its measured place."], "notes_on_the_results": {"notes": ["Relaxed Pb₄FeSb₆S₁₄: space group P2_1/c, 50 atoms in the primitive cell, 25.02 Å³ per atom, 5.48 g/cm³", "Neighbours: Pb1 has 7 S at 2.97 to 3.27 Å [1 more S at 3.60 Å]. Pb2 has 7 S at 2.89 to 3.38 Å. Fe has 6 S (2 at 2.37, 2 at 2.63 and 2 at 2.71 Å) [FeS₆ octahedron, uneven bonds, angles 80 to 100°]. Sb1 has 5 S (2 at 2.45 to 2.47, 2 at 2.82 to 2.86 and 1 at 3.25 Å, the nearest two 94° apart) [1 more S at 3.80 Å]. Sb2 and Sb3 have 5 S (3 at 2.46 to 2.64 and 2 at 2.97 to 3.18 Å) [more S from 3.41 Å]. S1 has 1 Fe at 2.37 Å, 2 Sb at 2.48 and 2.97 Å and 1 Pb at 3.02 Å. S2 has 4 Sb (2 at 2.57 to 2.64 and 2 at 3.13 to 3.18 Å, the nearest two 100° apart) and 1 Pb at 3.03 Å. S3 has 4 Sb (1 at 2.52 and 3 at 2.86 to 3.25 Å) and 1 Pb at 2.94 Å. S4 has 2 Sb at 2.47 and 2.82 Å (101° apart) and 2 Pb at 3.14 and 3.38 Å. S5 has 1 Sb at 2.45 Å and 3 Pb (2 at 2.89 and 1 at 3.27 Å). S6 has 1 Sb at 2.46 Å and 4 Pb at 2.97 to 3.11 Å. S7 has 1 Sb at 2.46 Å, 2 Fe at 2.63 and 2.71 Å and 2 Pb at 3.05 Å. The shortest Fe–Sb distance is 3.53 Å, Sb–Sb 3.81 Å and Pb–Fe 3.90 Å.", "DFT ends in this structure both from the starting structure and from a learned potential's guess.", "Formation energy: −0.442 eV per atom, from fcc Pb (space group Fm-3m), ferromagnetic bcc Fe (space group Im-3m), rhombohedral Sb (space group R-3m) and orthorhombic S₈ (space group Fddd).", "Magnetism: undecided, since the lowest states are too close to rank with confidence. One has a net moment of 4.0 μB per formula unit, and the results here are for another, which is antiferromagnetic, with no net moment. Spins are parallel out to 12.29 Å, and opposed in all of the Fe–Fe pairs at 12.50 Å and in all at 13.06 Å. The spins form alternating (010) layers, 9.7 Å apart. The moments within atomic spheres, whose radii are about 0.4 of each atom's shortest bond and so grow with it, are Fe ±3.37, S1 ±0.04, S7 ±0.05 μB.", "This is the lowest state found from seven collinear starts. On the structure relaxed from parallel spins, rougher runs with fewer k-points give the states these energies in meV per Fe, by the share of Fe–Fe pairs that are opposed: this order (none at 4.10 Å and all at 12.50 Å), −0.8; none at 4.10 Å and half at 12.50 Å, −0.5; parallel, 0; all at 4.10 Å and none at 12.50 Å, +18.0. With the full k-points, and relaxed only where that promised a gain, this state lies 0.6 meV per Fe below parallel spins. Relaxing this order promised next to no gain, so its structure is the one to which the parallel start relaxed. The list leaves out further states, from +18.0 up.", "Band gap (r²SCAN): 0.63 eV, indirect, from a point near k = (0.28, 0.08, −0.17) to Γ. The least direct gap is 0.90 eV, at Γ. Here k is in the reciprocal axes of the conventional cell.", "Band gap in r²SCAN, with spin–orbit coupling: 0.59 eV, against 0.63 eV without it.", "Spin moments in μB with the coupling (and without it, on the same k-mesh), given without their signs, and started from the ground state's own along c: Fe 3.36 (3.37). Orbital moments aren't counted.", "In r²SCAN the coupling raises the formation energy by 0.048 eV per atom, to −0.394."]}, "run_times": {"this_calculation": ["The learned potential PET-OMat, first guess at the structure, which DFT may not use (50 atoms): 16 s on 4 vCPUs (AMD EPYC).", "r²SCAN single point, 15 runs: from 12 s (50 atoms, 10 k-points, light settings) to 3.9 min (50 atoms, 48 k-points, spin-polarised) on 16 vCPUs, summing to 13 min.", "r²SCAN relaxation, 4 runs (50 atoms, spin-polarised): from 84 s (40 k-points, 2 steps) to 5.5 min (16 k-points, 11 steps) on 16 vCPUs, summing to 13 min.", "r²SCAN single point with band energies, 2 runs (50 atoms, 40 k-points, spin-polarised): 2.9 min (bands at 22 k-points) and 7.0 min (bands at 87 k-points) on 16 vCPUs.", "r²SCAN+SOC single point with band energies, with its SCF unconverged (50 atoms, 10 k-points, bands at 18 k-points): 63 min on 16 vCPUs (AMD EPYC).", "r²SCAN+SOC single point with band energies (50 atoms, 10 k-points, bands at 18 k-points): 36 min on 16 vCPUs (AMD EPYC).", "Together these used 36 vCPU-hours."]}}